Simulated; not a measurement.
{"formula": "CaAg6Ga4", "space_group": "P-6m2", "property": "orbital make-up of the electronic states", "method": {"name": "r²SCAN, with Löwdin's projections of the states", "program": "our DFT code", "known_error": "In our tests on 61 crystals, our DFT code and VASP agreed within 0.05 eV on a centre and 1 point on a share nine times in ten, but another choice of orbitals often changes a share by 10 to 60% of itself, and typically moves a centre by 0.1 eV, or by 0.3 for an early metal's d and 0.7 for a metal's p."}, "notes": ["Our DFT code projects the states on free atoms' orbitals, made orthogonal by Löwdin's method, and our own script averages over energy, so counts and shares are approximate.", "A shell's centre is the mean energy of the middle 80% of its filled states, over all its element's atoms, and its marks are the means around their 10% and 90% points. Its count includes its share of the bonds, so a formally empty shell has one too.", "Energies are from the Fermi level, and states are counted down to −12 eV, or −17 for Ga 4s and Ga 4p. A shell may have gaps between its marks, so its centre is a mean and needn't be a level. Weight in a distant band can pull a mark far out, and the centre too.", "Densities of states are of both spins, and are converged to about 5%, except beside narrow peaks and in dips. Those at the Fermi level are averaged over about 0.1 eV, so beside a steep edge they take in its tail.", "The rest of the states lies in shells that aren't named, such as most elements' outer s, or in no orbital, as between the atoms. Most metals' empty p shells aren't projected on, so their neighbours' counts and shares take in part of that weight.", "The empty d shell of Ca is projected on for the shares, and not for the counts.", "The d shell of Ca is wide enough to take in part of the neighbours' states, so its weight at the Fermi level can be too high."], "structure": {"cell": {"a": 7.422, "c": 4.309}, "sites": [["Ca", "1a", 0, 0, 0], ["Ag", "3j", 0.5366, 0.4634, 0], ["Ag", "3k", 0.203, 0.797, 0.5], ["Ga", "1c", "1/3", "2/3", 0], ["Ga", "3k", 0.7998, 0.2002, 0.5]], "relaxed_in": "r²SCAN", "starting_structure": "a calculated one from the Alexandria database"}, "values": {"filled_shells": {"Ag 4d": {"electrons_per_atom": 9.8, "centre_eV": -5.35, "lower_mark_eV": -6.4, "upper_mark_eV": -4.3}, "Ga 4s": {"electrons_per_atom": 1.4, "centre_eV": -6.52, "lower_mark_eV": -9.2, "upper_mark_eV": -1.7}, "Ga 4p": {"electrons_per_atom": 2.6, "centre_eV": -3.13, "lower_mark_eV": -6.8, "upper_mark_eV": -0.5}}, "states_at_the_fermi_level_per_eV_per_atom": 0.36, "mean_states_per_eV_per_atom_in_ranges_from_the_fermi_level": {"−1.5 to 0 eV": 0.34, "−0.3 to 0 eV": 0.37, "0 to 0.3 eV": 0.35, "0 to 1.5 eV": 0.3}, "shares_at_the_fermi_level_percent": {"Ga 4p": 53, "Ca 3d": 13, "Ag 4d": 11, "Ga 4s": 7, "the rest": 15}, "states_at_the_fermi_level_per_eV_per_atom_of_its_element": {"Ca 3d": 0.52, "Ag 4d": 0.071, "Ga 4s": 0.066, "Ga 4p": 0.52}}, "ground_state": {"method": "r²SCAN", "program": "our DFT code", "energy_above_hull_meV_per_atom": 67, "magnetic_order": "none"}, "notes_on_the_results": {"notes": ["Within 1.5 eV of the Fermi level the density of states, per eV and atom and averaged over about 0.1 eV, is highest (0.38) at −0.15 eV. Within 1.5 eV of the Fermi level it is lowest (0.25) at +0.85 eV."]}, "run_times": {"this_property": ["Our DFT code, r²SCAN single point with density of states, 2 runs (11 atoms, 288 k-points, 1,500-point k-mesh for the density of states): 23 to 26 s each on 16 vCPUs (AMD EPYC).", "Of these, the runs added for the analysis of the shells (methods run: r²SCAN) used 6.9 vCPU-minutes.", "Of these, the runs added for the analysis of the Fermi level (methods run: r²SCAN) used 6.1 vCPU-minutes.", "A calculation may also rest on runs that weren't added for it."]}}